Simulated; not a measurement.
{"subject": "A step of wet etching: the Zr–O bond of Zr(OH)₃–OSi(OH)₃, attacked in water by HF₂⁻, with 3 further water molecules", "context": "The cluster is a free molecule that stands for one site of a silicate of Zr, with no lattice to hold it. A metal starts with at most four neighbours here, fewer than it has in many solids, and so may react far more easily than its film. Its levels include its uptake of water, which is taken to be fast, so they aren't like for like with a nonmetal's. It can take up only the case's own few waters, which it shares with any second metal, so it may still have too few. The etchant is met in buffered and dilute HF. Clusters and etchants are crossed systematically, so this needn't be a workable etch, and one step's rate isn't a film's etch rate.", "cluster_smiles": "O[Si](O)(O)[O:2][Zr:1]([OH])([OH])[OH]", "etchant_smiles": "[F-:3].F", "numbered_atoms": "1 is the centre, 2 leaves it, and 3 or an atom like it attacks. Protons on N, O, S and halogens are free to move, so the names are of the starting forms.", "total_charge": -1, "method": {"search": "A learned potential (OrbMol-v2), with a correction for the solvent that we fitted to DFT, searched at random for the complexes, intermediates and saddles, with protons passing directly or by way of the other molecules. It kept only paths on which the named etchant breaks the named bond, though a water may bind the centre too, and which leave the cluster's other bonds whole. So an attack by another of the molecules, on another bond or on a capping group may be faster. It also left out structures with a further bridge to a metal, which can be much lower. Most of that search ran on a quicker network that we taught to copy the potential, which then refined the lowest. A second search tried more of the waters on each metal, and other ways of sharing them and their protons, at the minima and saddles of the likelier paths, and a third did so again at those that then seemed to decide the barrier. DFT converged those that seemed clearly lower, and ωB97M-V chose among them. B3LYP-D4 binds each of a metal's ligands about 10 kJ/mol more weakly than ωB97M-V. That, and its liking for H₃O⁺, were then allowed for in choosing those forms, the paths and the side wells. All structures are closed shells, so no path by way of radicals, or of the solid's own electrons and holes, was searched.", "structures_and_vibrations": "B3LYP-D4 in PySCF, in a C-PCM continuum of water with SMD's radii (but at least 2 Å for metals), then converged the lowest candidates, followed each saddle downhill to both its ends by relaxations in short steps, and gave the vibrations, by differences of its forces. Its basis is def2-SVP on H to F, and def2-TZVP on heavier atoms without the main groups' f functions, with diffuse functions on N, chalcogens and halogens. Every structure, vibration and energy here is from DFT or beyond. ", "energies": "Final energies are single points by PySCF, in the def2-TZVPD basis with density fitting, in SMD's continuum of water at 25 °C, with SMD18's radii for Br and I and at least 2 Å for each metal. Elements past Kr have def2's scalar-relativistic core potentials, and there is no other relativity, no spin–orbit coupling and no counterpoise correction. The second continuum is C-PCM, with 1.2 times the van der Waals radii (1.32 Å for H, and at least 2.4 Å for metals) and no surface tensions. The values in a vacuum are on the same structures. There most ions with two or more negative charges don't bind their last electrons, which only the basis holds in. CCSD(T) is a composite estimate of its basis limit in a vacuum, with ωB97M-V's solvation energy added: Hartree–Fock in quadruple zeta, MP2's correlation extrapolated from triple and quadruple zeta (both by PySCF), and Psi4's DLPNO-CCSD(T) less its local MP2 in triple zeta, with its normal cut-offs, but for a tight one on pairs and looser ones on triples. The bases are jun-cc-pV(n+d)Z for H, B to F and Al to Cl, cc-pwCVnZ for the d block, and aug-cc-pwCVnZ less its highest diffuse shell for the heavier p block, with core potentials from Cu on. The d block's outer cores and the heavier p block's d shells are correlated, and other cores are frozen. On 14 small reactions of ours, the local approximation was 0.014 eV (0.6% of their mean size) from canonical CCSD(T) on average, and at most 0.04 eV (3%), and bound every complex a little too weakly.", "charges_and_bond_orders": "Charges, Wiberg's bond orders (both in intrinsic atomic orbitals) and frontier levels are ωB97M-V's in SMD. Atoms are numbered by their lines in that point's own structure, and angles are in degrees.", "free_energies": "A free energy adds to each method's energy the zero-point and thermal terms of a rigid rotor and harmonic oscillator, with Grimme's free-rotor entropy for soft modes, at 1 mol/L. Each state is the lowest arrangement that was found for it, with no symmetry number or entropy of conformers, so values are for one bond. Changes of conformer and of hydrogen bonds, the moves of protons away from an intermediate's centre or within the reactants' and products' complexes, and a metal's uptake of water are all taken to be fast.", "barriers_and_rates": "The barrier is the largest rise in free energy along the path, from the separate reactants, their complex, or any intermediate that is reached before that rise's top. B3LYP-D4, with estimated thermal terms, judges which minima off the path are so reached. But where such a minimum seemed deep enough to raise the barrier, and its way in lay within about 30 kJ/mol of that top, ωB97M-V at 25 °C settles it for all methods. Every method's barrier is along the path that is lowest by ωB97M-V, which needn't be its own lowest. Rates are Eyring's, with no tunnelling or recrossing. The continuum is that of pure water at 25 °C at every temperature, which is a rough stand-in for a hot or concentrated bath, and its own entropy is counted in the energy. Bringing molecules together costs a gas's entropy here, so a barrier from the separate reactants probably grows too fast with temperature, by roughly 15 kJ/mol in 100 K, and these rates give no reliable activation energy."}, "known_errors": "These calculations missed their check against measurements, in every method. On 31 measured rates of molecules in water, ωB97M-V's barriers are 13 kJ/mol (17%) off on average, which is over a hundredfold in rate. It orders 49 of 53 clearly different pairs of molecules' rates rightly, but its differences are about as far off as the measured ones are large. Against 19 etch rates of Si, Ge and their compounds, each taken as one site's barrier, it's 27 kJ/mol (30%) off, and orders only 16 of 21 clear pairs rightly, so it doesn't predict selectivities. Its 22 activation energies are 30 kJ/mol (51%) too low on average. No molecule tested an oxidation, fluoride's attack on Si, or any bond of Si or Ge but Si–O, and nothing tested HfO₂, ZrO₂, a low-k film or any III–V compound but AlN. For metals, ωB97M-V's barriers are 15 kJ/mol (29%) too low on average for eight exchanges on dissolved Al and Ga. Against nine etch rates of metals' oxides they are 44 (54%) too low, and order only 8 of 14 clear pairs rightly. In our own tests, three new searches in place of the one, with an earlier and less thorough way of following them up, moved 102 barriers by 4 kJ/mol (6%) on average, 13 of them by over 10, and by at most 26. Converging and vibrating the structures again in a triple-zeta basis on every atom moved 21 smaller cases' barriers by 1.2 kJ/mol (1.4%) on average, and by at most 4. The forces leave out the grid's response. Adding it, on a finer grid, moved 34 structures' free energies by 0.3 kJ/mol on average (0.4% of a typical barrier), and by at most 3.", "separate_reactants": {"about": "The zero of every level is the cluster alone at 1 mol/L, and the etchant together with its waters at 1 mol/L, each in the continuum. Its metal has taken up no more water there, so the other levels include any that it then binds. The etchant's waters are arranged as in a further search, for forms with fewer hydrogen bonds, whose softer vibrations lower the free energy. ", "cluster": {"centre": "Zr6", "centre's_charge": 1.87, "centre's_neighbours": [{"atoms": "Zr6–O5", "group": "O(Si), which leaves", "length_ang": 1.992, "bond_order": 0.78, "charge": -0.96, "hydrogen_bonds_accepted": 0}, {"atoms": "Zr6–O7", "group": "OH", "length_ang": 1.977, "bond_order": 0.9, "charge": -0.86, "hydrogen_bonds_accepted": 0, "angle_from_the_leaving_atom": 107}, {"atoms": "Zr6–O8", "group": "OH", "length_ang": 1.979, "bond_order": 0.9, "charge": -0.85, "hydrogen_bonds_accepted": 0, "angle_from_the_leaving_atom": 111}, {"atoms": "Zr6–O9", "group": "OH", "length_ang": 1.984, "bond_order": 0.89, "charge": -0.86, "hydrogen_bonds_accepted": 0, "angle_from_the_leaving_atom": 110}], "highest_filled_eV": -11.077, "lowest_empty_eV": 0.472, "imaginary_modes_counted_as_real_per_cm": ["19i"]}, "etchant_with_its_waters": {"molecules": "HF₂⁻ + 3 H₂O", "highest_filled_eV": -11.33, "imaginary_modes_counted_as_real_per_cm": ["52i"]}}, "mechanism": "binding first: the metal takes a new group, beside its waters or in place of one, and the bond breaks afterwards", "lowest_path_found": [{"point": "the reactants' complex", "molecules": "SiZrH₁₁O₉⁺ + 2 F⁻ + H₂O", "free_energy_at_25_C_kJ_per_mol": {"ωB97M-V": -37.1, "PBE0-D3(BJ)": -28.8, "r²SCAN-D4": -48.9, "LC-ωPBE-D3(BJ)": -31.2, "ωB97M-V in C-PCM": -60.9}, "energy_without_thermal_terms_by_ωB97M-V_kJ_per_mol": -143.6, "centre": "Zr6", "centre's_charge": 1.75, "centre's_neighbours": [{"atoms": "Zr6–O5", "group": "O(Si), which leaves", "length_ang": 2.035, "bond_order": 0.71, "charge": -0.98, "hydrogen_bonds_accepted": 0}, {"atoms": "Zr6–O7", "group": "OH₂", "length_ang": 2.245, "bond_order": 0.38, "charge": -0.73, "hydrogen_bonds_accepted": 0, "angle_from_the_leaving_atom": 89}, {"atoms": "Zr6–O8", "group": "OH", "length_ang": 1.994, "bond_order": 0.9, "charge": -0.84, "hydrogen_bonds_accepted": 0, "angle_from_the_leaving_atom": 97}, {"atoms": "Zr6–O9", "group": "OH", "length_ang": 2.011, "bond_order": 0.84, "charge": -0.86, "hydrogen_bonds_accepted": 0, "angle_from_the_leaving_atom": 166}, {"atoms": "Zr6–O12", "group": "OH₂", "length_ang": 2.204, "bond_order": 0.43, "charge": -0.71, "hydrogen_bonds_accepted": 0, "angle_from_the_leaving_atom": 83}, {"atoms": "Zr6–O14", "group": "OH₂", "length_ang": 2.311, "bond_order": 0.31, "charge": -0.76, "hydrogen_bonds_accepted": 0, "angle_from_the_leaving_atom": 85}]}, {"point": "saddle 1", "what": "Between the two ends of its descents, Zr6–F10 forms.", "unstable_mode_per_cm": "71i", "that_mode_mostly_changes": ["Zr6–F10"], "free_energy_at_25_C_kJ_per_mol": {"ωB97M-V": -12.0, "PBE0-D3(BJ)": -0.3, "r²SCAN-D4": -24.6, "LC-ωPBE-D3(BJ)": -3.1, "ωB97M-V in C-PCM": -36.0}, "energy_without_thermal_terms_by_ωB97M-V_kJ_per_mol": -123.6, "centre": "Zr6", "centre's_charge": 1.74, "centre's_neighbours": [{"atoms": "Zr6–O5", "group": "O(Si), which leaves", "length_ang": 2.029, "bond_order": 0.73, "charge": -0.97, "hydrogen_bonds_accepted": 0}, {"atoms": "Zr6–O7", "group": "OH₂", "length_ang": 2.311, "bond_order": 0.32, "charge": -0.75, "hydrogen_bonds_accepted": 0, "angle_from_the_leaving_atom": 84}, {"atoms": "Zr6–O8", "group": "OH₂", "length_ang": 2.315, "bond_order": 0.31, "charge": -0.73, "hydrogen_bonds_accepted": 0, "angle_from_the_leaving_atom": 82}, {"atoms": "Zr6–O9", "group": "OH", "length_ang": 2.009, "bond_order": 0.84, "charge": -0.87, "hydrogen_bonds_accepted": 0, "angle_from_the_leaving_atom": 155}, {"atoms": "Zr6–F10", "group": "F", "length_ang": 2.857, "bond_order": 0.09, "charge": -0.7, "hydrogen_bonds_accepted": 3, "angle_from_the_leaving_atom": 76}, {"atoms": "Zr6–O12", "group": "OH", "length_ang": 1.994, "bond_order": 0.9, "charge": -0.83, "hydrogen_bonds_accepted": 0, "angle_from_the_leaving_atom": 102}, {"atoms": "Zr6–O13", "group": "OH₂", "length_ang": 2.229, "bond_order": 0.41, "charge": -0.7, "hydrogen_bonds_accepted": 0, "angle_from_the_leaving_atom": 96}]}, {"point": "intermediate 1", "what": "an intermediate with the bond whole, and a new group other than water on the metal", "molecules": "SiZrH₉O₈F + F⁻ + 2 H₂O", "free_energy_at_25_C_kJ_per_mol": {"ωB97M-V": -76.8, "PBE0-D3(BJ)": -65.7, "r²SCAN-D4": -84.4, "LC-ωPBE-D3(BJ)": -69.1, "ωB97M-V in C-PCM": -108.2}, "energy_without_thermal_terms_by_ωB97M-V_kJ_per_mol": -182.9, "centre": "Zr6", "centre's_charge": 1.77, "centre's_neighbours": [{"atoms": "Zr6–O5", "group": "O(Si), which leaves", "length_ang": 2.026, "bond_order": 0.73, "charge": -0.97, "hydrogen_bonds_accepted": 0}, {"atoms": "Zr6–O7", "group": "OH", "length_ang": 2.04, "bond_order": 0.74, "charge": -0.84, "hydrogen_bonds_accepted": 1, "angle_from_the_leaving_atom": 95}, {"atoms": "Zr6–O8", "group": "OH", "length_ang": 2.011, "bond_order": 0.84, "charge": -0.87, "hydrogen_bonds_accepted": 0, "angle_from_the_leaving_atom": 96}, {"atoms": "Zr6–O9", "group": "OH₂", "length_ang": 2.326, "bond_order": 0.3, "charge": -0.76, "hydrogen_bonds_accepted": 0, "angle_from_the_leaving_atom": 86}, {"atoms": "Zr6–F11", "group": "F", "length_ang": 2.023, "bond_order": 0.62, "charge": -0.61, "hydrogen_bonds_accepted": 0, "angle_from_the_leaving_atom": 165}, {"atoms": "Zr6–O12", "group": "OH₂", "length_ang": 2.311, "bond_order": 0.32, "charge": -0.74, "hydrogen_bonds_accepted": 0, "angle_from_the_leaving_atom": 84}]}, {"point": "saddle 2", "what": "Between the two ends of its descents, Zr6–F10 forms.", "unstable_mode_per_cm": "94i", "that_mode_mostly_changes": ["Zr6–F10"], "free_energy_at_25_C_kJ_per_mol": {"ωB97M-V": -41.3, "PBE0-D3(BJ)": -27.3, "r²SCAN-D4": -50.3, "LC-ωPBE-D3(BJ)": -31.0, "ωB97M-V in C-PCM": -75.0}, "energy_without_thermal_terms_by_ωB97M-V_kJ_per_mol": -154.1, "centre": "Zr6", "centre's_charge": 1.76, "centre's_neighbours": [{"atoms": "Zr6–O5", "group": "O(Si), which leaves", "length_ang": 2.05, "bond_order": 0.67, "charge": -0.99, "hydrogen_bonds_accepted": 0}, {"atoms": "Zr6–O7", "group": "OH₂", "length_ang": 2.309, "bond_order": 0.31, "charge": -0.75, "hydrogen_bonds_accepted": 0, "angle_from_the_leaving_atom": 85}, {"atoms": "Zr6–O8", "group": "OH₂", "length_ang": 2.387, "bond_order": 0.26, "charge": -0.74, "hydrogen_bonds_accepted": 0, "angle_from_the_leaving_atom": 83}, {"atoms": "Zr6–O9", "group": "OH", "length_ang": 2.016, "bond_order": 0.81, "charge": -0.88, "hydrogen_bonds_accepted": 0, "angle_from_the_leaving_atom": 154}, {"atoms": "Zr6–F10", "group": "F", "length_ang": 2.839, "bond_order": 0.1, "charge": -0.7, "hydrogen_bonds_accepted": 3, "angle_from_the_leaving_atom": 76}, {"atoms": "Zr6–F11", "group": "F", "length_ang": 2.004, "bond_order": 0.66, "charge": -0.59, "hydrogen_bonds_accepted": 0, "angle_from_the_leaving_atom": 97}, {"atoms": "Zr6–O12", "group": "OH", "length_ang": 2.049, "bond_order": 0.74, "charge": -0.83, "hydrogen_bonds_accepted": 1, "angle_from_the_leaving_atom": 102}]}, {"point": "intermediate 2", "what": "an intermediate with the bond whole, and a new group other than water on the metal", "molecules": "SiZrH₇O₇F₂⁻ + 3 H₂O", "free_energy_at_25_C_kJ_per_mol": {"ωB97M-V": -101.1, "PBE0-D3(BJ)": -86.8, "r²SCAN-D4": -106.7, "LC-ωPBE-D3(BJ)": -90.8, "ωB97M-V in C-PCM": -136.2}, "energy_without_thermal_terms_by_ωB97M-V_kJ_per_mol": -209.5, "centre": "Zr6", "centre's_charge": 1.77, "centre's_neighbours": [{"atoms": "Zr6–O5", "group": "O(Si), which leaves", "length_ang": 2.044, "bond_order": 0.69, "charge": -0.98, "hydrogen_bonds_accepted": 0}, {"atoms": "Zr6–O7", "group": "OH", "length_ang": 2.019, "bond_order": 0.82, "charge": -0.88, "hydrogen_bonds_accepted": 0, "angle_from_the_leaving_atom": 94}, {"atoms": "Zr6–O8", "group": "OH₂", "length_ang": 2.345, "bond_order": 0.28, "charge": -0.73, "hydrogen_bonds_accepted": 0, "angle_from_the_leaving_atom": 91}, {"atoms": "Zr6–O9", "group": "OH", "length_ang": 2.081, "bond_order": 0.65, "charge": -0.88, "hydrogen_bonds_accepted": 1, "angle_from_the_leaving_atom": 90}, {"atoms": "Zr6–F10", "group": "F", "length_ang": 2.033, "bond_order": 0.6, "charge": -0.63, "hydrogen_bonds_accepted": 0, "angle_from_the_leaving_atom": 174}, {"atoms": "Zr6–F11", "group": "F", "length_ang": 2.072, "bond_order": 0.52, "charge": -0.61, "hydrogen_bonds_accepted": 1, "angle_from_the_leaving_atom": 90}]}, {"point": "saddle 3", "what": "Between the two ends of its descents, H26 moves from O7 to O14 and H27 moves from O14 to O5.", "unstable_mode_per_cm": "712i", "that_mode_mostly_changes": ["O5–H27", "O14–H27"], "free_energy_at_25_C_kJ_per_mol": {"ωB97M-V": -57.6, "PBE0-D3(BJ)": -51.8, "r²SCAN-D4": -74.1, "LC-ωPBE-D3(BJ)": -52.6, "ωB97M-V in C-PCM": -94.1}, "energy_without_thermal_terms_by_ωB97M-V_kJ_per_mol": -152.1, "centre": "Zr6", "centre's_charge": 1.77, "centre's_neighbours": [{"atoms": "Zr6–O5", "group": "O(Si), which leaves", "length_ang": 2.268, "bond_order": 0.36, "charge": -0.95, "hydrogen_bonds_accepted": 1}, {"atoms": "Zr6–O7", "group": "OH", "length_ang": 2.103, "bond_order": 0.61, "charge": -0.89, "hydrogen_bonds_accepted": 1, "angle_from_the_leaving_atom": 86}, {"atoms": "Zr6–O8", "group": "OH", "length_ang": 2.013, "bond_order": 0.84, "charge": -0.87, "hydrogen_bonds_accepted": 0, "angle_from_the_leaving_atom": 174}, {"atoms": "Zr6–O9", "group": "OH", "length_ang": 2.09, "bond_order": 0.63, "charge": -0.88, "hydrogen_bonds_accepted": 1, "angle_from_the_leaving_atom": 84}, {"atoms": "Zr6–F10", "group": "F", "length_ang": 2.035, "bond_order": 0.6, "charge": -0.63, "hydrogen_bonds_accepted": 0, "angle_from_the_leaving_atom": 92}, {"atoms": "Zr6–F11", "group": "F", "length_ang": 2.079, "bond_order": 0.51, "charge": -0.61, "hydrogen_bonds_accepted": 1, "angle_from_the_leaving_atom": 82}], "other_changing_bonds": [{"atoms": "O5–H27", "length_ang": 1.232, "bond_order": 0.39}, {"atoms": "O7–H26", "length_ang": 1.612, "bond_order": 0.16}, {"atoms": "O14–H27", "length_ang": 1.192, "bond_order": 0.44}]}, {"point": "intermediate 3", "what": "an intermediate with the bond whole, and a new group other than water on the metal", "molecules": "SiZrH₇O₇F₂⁻ + 3 H₂O", "free_energy_at_25_C_kJ_per_mol": {"ωB97M-V": -71.0, "PBE0-D3(BJ)": -57.0, "r²SCAN-D4": -77.8, "LC-ωPBE-D3(BJ)": -62.1, "ωB97M-V in C-PCM": -109.3}, "energy_without_thermal_terms_by_ωB97M-V_kJ_per_mol": -169.6, "centre": "Zr6", "centre's_charge": 1.75, "centre's_neighbours": [{"atoms": "Zr6–O5", "group": "OH(Si), which leaves", "length_ang": 2.336, "bond_order": 0.27, "charge": -0.87, "hydrogen_bonds_accepted": 0}, {"atoms": "Zr6–O7", "group": "OH", "length_ang": 2.068, "bond_order": 0.68, "charge": -0.87, "hydrogen_bonds_accepted": 1, "angle_from_the_leaving_atom": 80}, {"atoms": "Zr6–O8", "group": "OH", "length_ang": 2.095, "bond_order": 0.61, "charge": -0.88, "hydrogen_bonds_accepted": 1, "angle_from_the_leaving_atom": 84}, {"atoms": "Zr6–O9", "group": "OH", "length_ang": 1.953, "bond_order": 0.99, "charge": -0.8, "hydrogen_bonds_accepted": 0, "angle_from_the_leaving_atom": 177}, {"atoms": "Zr6–F10", "group": "F", "length_ang": 2.066, "bond_order": 0.53, "charge": -0.61, "hydrogen_bonds_accepted": 1, "angle_from_the_leaving_atom": 81}, {"atoms": "Zr6–F11", "group": "F", "length_ang": 2.073, "bond_order": 0.52, "charge": -0.61, "hydrogen_bonds_accepted": 1, "angle_from_the_leaving_atom": 81}]}, {"point": "saddle 4", "what": "Between the two ends of its descents, Zr6–O5 breaks.", "unstable_mode_per_cm": "48i", "that_mode_mostly_changes": ["O5–Zr6"], "free_energy_at_25_C_kJ_per_mol": {"ωB97M-V": -46.3, "PBE0-D3(BJ)": -39.8, "r²SCAN-D4": -58.3, "LC-ωPBE-D3(BJ)": -38.3, "ωB97M-V in C-PCM": -72.0}, "energy_without_thermal_terms_by_ωB97M-V_kJ_per_mol": -152.0, "centre": "Zr6", "centre's_charge": 1.83, "centre's_neighbours": [{"atoms": "Zr6–O5", "group": "OH(Si), which leaves", "length_ang": 3.161, "bond_order": 0.06, "charge": -0.9, "hydrogen_bonds_accepted": 1}, {"atoms": "Zr6–O7", "group": "OH", "length_ang": 1.979, "bond_order": 0.92, "charge": -0.84, "hydrogen_bonds_accepted": 0, "angle_from_the_leaving_atom": 178}, {"atoms": "Zr6–O8", "group": "OH", "length_ang": 2.073, "bond_order": 0.65, "charge": -0.88, "hydrogen_bonds_accepted": 1, "angle_from_the_leaving_atom": 74}, {"atoms": "Zr6–O9", "group": "OH", "length_ang": 2.041, "bond_order": 0.73, "charge": -0.85, "hydrogen_bonds_accepted": 1, "angle_from_the_leaving_atom": 77}, {"atoms": "Zr6–F10", "group": "F", "length_ang": 2.033, "bond_order": 0.58, "charge": -0.59, "hydrogen_bonds_accepted": 1, "angle_from_the_leaving_atom": 78}, {"atoms": "Zr6–F11", "group": "F", "length_ang": 2.051, "bond_order": 0.55, "charge": -0.6, "hydrogen_bonds_accepted": 1, "angle_from_the_leaving_atom": 79}]}, {"point": "the products' complex", "molecules": "ZrH₅O₄F₂⁻ + SiH₄O₄ + 2 H₂O", "free_energy_at_25_C_kJ_per_mol": {"ωB97M-V": -73.8, "PBE0-D3(BJ)": -63.0, "r²SCAN-D4": -82.6, "LC-ωPBE-D3(BJ)": -66.9, "ωB97M-V in C-PCM": -107.4}, "energy_without_thermal_terms_by_ωB97M-V_kJ_per_mol": -173.0, "centre": "Zr6", "centre's_charge": 1.79, "centre's_neighbours": [{"atoms": "Zr6–O5", "group": "OH(Si), which leaves", "length_ang": 4.299, "bond_order": 0, "charge": -0.92, "hydrogen_bonds_accepted": 1}, {"atoms": "Zr6–O7", "group": "OH", "length_ang": 2.088, "bond_order": 0.64, "charge": -0.87, "hydrogen_bonds_accepted": 1}, {"atoms": "Zr6–O8", "group": "OH", "length_ang": 2.002, "bond_order": 0.86, "charge": -0.87, "hydrogen_bonds_accepted": 0}, {"atoms": "Zr6–O9", "group": "OH₂", "length_ang": 2.328, "bond_order": 0.29, "charge": -0.72, "hydrogen_bonds_accepted": 0}, {"atoms": "Zr6–F10", "group": "F", "length_ang": 2.03, "bond_order": 0.6, "charge": -0.62, "hydrogen_bonds_accepted": 0}, {"atoms": "Zr6–F11", "group": "F", "length_ang": 2.034, "bond_order": 0.6, "charge": -0.63, "hydrogen_bonds_accepted": 0}, {"atoms": "Zr6–O12", "group": "OH", "length_ang": 2.125, "bond_order": 0.55, "charge": -0.85, "hydrogen_bonds_accepted": 2}]}], "barrier": {"at_25_C_kJ_per_mol": {"ωB97M-V": 54.8, "PBE0-D3(BJ)": 47.0, "r²SCAN-D4": 48.4, "LC-ωPBE-D3(BJ)": 52.5, "ωB97M-V in C-PCM": 64.2}, "range_over_the_methods_kJ_per_mol": 17.2, "that_range_as_percent_of_ωB97M-V's_barrier": 31, "by_ωB97M-V_it_runs": "from intermediate 2 to saddle 4", "its_parts_by_ωB97M-V_kJ_per_mol": {"energy_in_a_vacuum": 38.2, "the_continuum": 19.3, "zero_point_energy": -3.8, "thermal_enthalpy": -1.9, "minus_T_times_entropy": 3.0}, "the_same_rise_by_the_structures'_B3LYP-D4_kJ_per_mol": 54.4}, "rates": [{"celsius": 25, "barrier_by_ωB97M-V_kJ_per_mol": 54.8, "log10_of_the_rate_per_second_with_1_mol_per_L_of_etchant": {"ωB97M-V": 3.2, "PBE0-D3(BJ)": 4.6, "r²SCAN-D4": 4.3, "LC-ωPBE-D3(BJ)": 3.6, "ωB97M-V in C-PCM": 1.5}}, {"celsius": 80, "barrier_by_ωB97M-V_kJ_per_mol": 55.6, "log10_of_the_rate_per_second_with_1_mol_per_L_of_etchant": {"ωB97M-V": 4.6, "PBE0-D3(BJ)": 5.8, "r²SCAN-D4": 5.6, "LC-ωPBE-D3(BJ)": 5.0, "ωB97M-V in C-PCM": 3.3}}], "net_reaction": {"about": "That bond's reaction with the neutral reagent, between separate molecules in the continuum with no explicit water, each at 1 mol/L but for water, which is pure. Against eight measured equilibria, ωB97M-V's net reactions are 28 kJ/mol (109%) too favourable for the four in which HF replaces a borate's OH, and 6 (47%) off on average for the rest. Against the NBS tables (Wagman et al., J. Phys. Chem. Ref. Data 11, Suppl. 2, 1982), ωB97M-V in SMD hydrates a lone HF 14 kJ/mol (43%) too weakly, and a water 4 kJ/mol (16%) too strongly, which by itself makes the side with HF too high.", "smiles": "F + O[Si](O)(O)[O][Zr]([OH])([OH])[OH] >> O[Si](O)(O)O + [OH][Zr]([OH])([OH])[F]", "free_energy_at_25_C_kJ_per_mol": {"ωB97M-V": -42.5, "PBE0-D3(BJ)": -40.9, "r²SCAN-D4": -46.2, "LC-ωPBE-D3(BJ)": -43.2, "CCSD(T)": -38.0, "ωB97M-V in C-PCM": -37.5}, "energy_without_thermal_terms_by_ωB97M-V_kJ_per_mol": -33.7}, "other_saddles_or_held_points": {"about": "These are the structures' own B3LYP-D4 energies, with no thermal terms, above the reactants' complex. None is on the paths above.", "list": [{"between": ["the products' complex", "intermediate 2"], "is_a_saddle": true, "energy_kJ_per_mol": 14.4, "changing_bonds_ang": ["O–Zr 3.00"]}]}, "starts_in_the_search": 10003, "series": ["M(OH)₃–OSi(OH)₃, in which what changes is the element M", "Zr(OH)₃–OSi(OH)₃ with each etchant"], "structures_ang": {"the separate cluster": ["O 0.551 -0.863 -2.465", "Si 1.093 -1.087 -0.927", "O 0.850 -2.677 -0.603", "O 2.706 -0.822 -0.790", "O 0.374 -0.093 0.111", "Zr -0.959 0.975 1.136", "O -1.797 2.242 -0.129", "O -0.093 1.883 2.666", "O -2.342 -0.222 1.905", "H 0.480 0.044 -2.799", "H -1.749 3.208 -0.177", "H 3.302 -1.321 -1.368", "H -0.033 -3.050 -0.747", "H 0.793 2.274 2.696", "H -3.176 -0.490 1.492"], "the reactants' complex": ["O -0.598 0.837 -3.564", "Si -0.147 -0.060 -2.247", "O -0.792 -1.554 -2.455", "O 1.487 -0.121 -2.335", "O -0.645 0.597 -0.863", "Zr -0.579 1.067 1.116", "O 1.076 2.524 0.693", "O -1.906 2.555 1.063", "O -0.424 1.037 3.121", "F 2.790 1.205 -0.519", "F -1.462 -2.661 -0.210", "O -1.801 -0.757 1.310", "O 1.044 -2.773 0.498", "O 1.351 -0.203 1.150", "H -1.544 0.872 -3.769", "H -1.066 -2.022 -1.617", "H 2.007 0.409 -1.668", "H 0.817 3.352 0.261", "H -2.242 3.009 0.277", "H 1.834 2.104 0.142", "H -0.050 0.454 3.794", "H -1.694 -1.562 0.667", "H -1.968 -1.104 2.199", "H 1.144 -3.369 1.255", "H 0.083 -2.826 0.242", "H 2.039 0.162 0.534", "H 1.247 -1.172 0.925"], "saddle 1": ["O -2.094 1.600 -1.460", "Si -0.546 2.037 -1.115", "O 0.452 1.829 -2.395", "O -0.489 3.671 -0.892", "O -0.049 1.201 0.178", "Zr -0.122 -0.451 1.355", "O -0.244 -1.582 -0.657", "O -2.086 0.534 2.083", "O -0.912 -2.156 2.066", "F -2.571 -0.549 -0.113", "F 0.964 -0.670 -2.708", "O 0.707 0.191 3.051", "O 1.972 -1.100 0.951", "O 3.108 -1.068 -1.378", "H -2.377 0.765 -0.991", "H 0.685 0.872 -2.580", "H 2.319 -0.928 -1.983", "H -1.208 -1.447 -0.804", "H -2.628 0.190 1.315", "H -1.603 -2.742 1.731", "H 2.419 -1.118 0.038", "H -2.461 0.141 2.888", "H 0.224 -1.226 -1.477", "H 1.510 0.719 3.163", "H 2.645 -0.832 1.595", "H 3.479 -1.928 -1.625", "H -1.093 4.047 -0.235"], "intermediate 1": ["O -2.544 -0.349 -0.817", "Si -1.869 1.039 -0.282", "O -1.371 1.968 -1.544", "O -3.117 1.857 0.433", "O -0.644 0.765 0.730", "Zr 0.961 -0.221 1.478", "O 2.321 0.746 0.305", "O 1.056 0.813 3.199", "O 0.658 -1.731 -0.266", "F -1.757 -2.547 0.287", "F 2.247 -1.640 2.130", "O -0.645 -1.638 2.349", "O 1.319 1.754 -1.939", "O 0.743 -0.770 -2.789", "H -2.268 -1.209 -0.386", "H -0.401 1.951 -1.734", "H -2.952 2.778 0.683", "H 3.256 0.500 0.252", "H 1.609 0.616 3.968", "H 0.701 -1.372 -1.193", "H -0.235 -2.166 -0.190", "H -1.187 -2.074 1.609", "H -0.337 -2.351 2.930", "H 1.770 1.453 -1.097", "H 1.893 2.419 -2.346", "H -0.162 -0.771 -3.138", "H 0.955 0.181 -2.632"], "saddle 2": ["O -0.723 1.964 -1.880", "Si -1.148 1.833 -0.284", "O -1.262 3.395 0.231", "O -2.607 1.115 -0.099", "O 0.003 0.976 0.433", "Zr 0.652 -0.758 1.314", "O -0.137 -1.797 -0.591", "O -0.996 -0.185 2.942", "O 0.373 -2.557 2.179", "F -2.125 -1.190 0.918", "F 1.790 0.111 2.717", "O 2.420 -1.083 0.330", "O 2.920 -0.523 -2.253", "O 0.257 -0.461 -2.867", "H -1.291 2.481 -2.469", "H -1.678 3.555 1.091", "H -2.536 0.185 0.270", "H -1.093 -1.770 -0.351", "H -1.142 0.766 3.064", "H -0.432 -2.968 2.520", "H 3.369 0.335 -2.276", "H -1.748 -0.513 2.380", "H -0.036 -1.313 -1.462", "H 3.244 -0.911 0.809", "H 2.764 -0.711 -1.285", "H -0.075 0.432 -2.628", "H 1.239 -0.407 -2.754"], "intermediate 2": ["O -2.196 1.847 0.167", "Si -0.938 1.571 -0.850", "O -1.277 2.328 -2.275", "O 0.384 2.344 -0.237", "O -0.654 0.002 -1.031", "Zr 0.200 -1.821 -0.676", "O -0.794 -2.737 -2.176", "O 1.580 -0.901 0.982", "O -1.092 -2.094 0.932", "F 1.189 -3.528 -0.184", "F 1.865 -1.245 -1.767", "O -1.919 0.064 2.207", "O 2.644 1.295 -1.301", "O 0.609 1.172 2.351", "H -2.228 1.243 0.950", "H -1.982 1.956 -2.825", "H 1.248 2.030 -0.617", "H -0.693 -3.663 -2.436", "H 1.236 -0.140 1.535", "H -0.951 -2.828 1.546", "H -0.313 0.850 2.478", "H -1.658 -0.802 1.764", "H 2.464 -0.635 0.687", "H 2.396 0.370 -1.537", "H 2.909 1.710 -2.135", "H 0.556 1.763 1.570", "H -2.582 -0.153 2.879"], "saddle 3": ["O 2.403 1.227 -1.746", "Si 1.596 1.581 -0.365", "O 1.616 3.210 -0.140", "O 2.344 1.027 0.977", "O 0.086 0.966 -0.480", "Zr -0.977 -0.586 -1.747", "O -2.606 -0.321 -0.444", "O -1.737 -2.078 -2.865", "O -0.071 -1.939 -0.436", "F -1.778 0.850 -2.946", "F 0.742 -0.422 -2.904", "O 1.348 -1.373 1.673", "O -0.502 -0.228 3.299", "O -1.513 1.210 1.310", "H 1.921 0.586 -2.323", "H 1.387 3.769 -0.897", "H 2.077 0.116 1.271", "H -3.438 0.021 -0.802", "H -1.601 -3.033 -2.810", "H -0.216 -2.891 -0.529", "H 0.815 -1.654 0.858", "H 0.219 -0.694 2.801", "H 1.903 -2.128 1.918", "H -1.177 0.690 2.100", "H -0.045 0.328 3.949", "H -2.141 0.598 0.796", "H -0.656 1.167 0.483"], "intermediate 3": ["O -2.367 -1.330 -1.474", "Si -0.788 -0.922 -1.525", "O -0.517 -0.314 -3.011", "O 0.224 -2.144 -1.177", "O -0.494 0.238 -0.364", "Zr 0.898 0.370 1.507", "O 2.255 0.797 0.006", "O 1.167 -1.683 1.188", "O 2.042 0.582 3.075", "F 0.151 2.297 1.543", "F -0.869 -0.166 2.449", "O -1.757 2.537 -0.280", "O 1.925 0.817 -2.668", "O -2.857 -1.529 1.205", "H -2.679 -1.478 -0.543", "H 0.384 0.107 -3.061", "H 0.646 -2.081 -0.258", "H 3.181 0.961 0.238", "H 0.749 -2.297 1.809", "H 2.622 0.662 3.839", "H -1.533 3.133 -1.011", "H 2.065 0.808 -1.677", "H -1.038 1.082 -0.439", "H -2.133 -1.044 1.668", "H 2.651 0.285 -3.027", "H -2.812 -2.433 1.550", "H -1.115 2.746 0.436"], "saddle 4": ["O -1.334 2.511 0.799", "Si -0.474 2.060 -0.504", "O 1.134 2.299 -0.363", "O -1.044 3.023 -1.710", "O -0.765 0.463 -0.777", "Zr 1.314 -1.505 0.563", "O 2.648 -2.747 1.334", "O 2.432 0.023 -0.280", "O 0.869 -0.194 2.062", "F -0.447 -2.453 0.930", "F 1.190 -2.279 -1.332", "O -1.679 0.555 2.600", "O -0.049 -0.684 -3.068", "O -2.733 -1.037 0.499", "H -1.486 1.835 1.518", "H 1.691 1.462 -0.316", "H -0.474 3.160 -2.481", "H 3.154 -2.602 2.147", "H 2.834 -0.118 -1.150", "H 1.346 0.643 2.158", "H -2.203 -0.030 2.011", "H 0.426 -1.394 -2.578", "H -0.750 0.219 2.492", "H -0.775 -1.130 -3.530", "H -2.075 -1.733 0.704", "H -2.198 -0.428 -0.056", "H -0.551 0.081 -1.673"], "the products' complex": ["O -0.418 0.944 1.991", "Si -0.482 2.199 0.948", "O -0.380 3.599 1.796", "O -1.880 2.307 0.131", "O 0.735 2.041 -0.157", "Zr -1.238 -1.597 -1.323", "O -2.409 0.126 -1.192", "O -2.603 -2.977 -0.831", "O 0.495 -0.113 -1.782", "F 0.266 -2.894 -1.746", "F -1.642 -1.565 -3.317", "O -0.564 -1.343 0.676", "O 3.008 1.082 0.812", "O 2.127 -1.474 0.920", "H -0.463 0.045 1.542", "H 0.386 3.737 2.373", "H -2.129 1.476 -0.392", "H -2.860 0.418 -1.998", "H -2.508 -3.910 -0.597", "H 1.384 -0.502 -1.781", "H -0.947 -1.973 1.304", "H 3.752 1.115 0.192", "H 1.134 -1.451 0.839", "H 2.302 -1.891 1.777", "H 1.629 1.759 0.197", "H 2.743 0.124 0.859", "H 0.562 0.717 -1.238"]}, "run_times": ["search by a learned potential (OrbMol-v2) plus a model of solvation (27 atoms): 725 s on 32 vCPUs (Intel Xeon).", "convergence of saddles, with the descents to their ends, by B3LYP-D4 in C-PCM water, in PySCF, 10 runs (27 atoms): 352 to 2,007 s each on 16 vCPUs (AMD EPYC).", "relaxation of the lowest candidates by B3LYP-D4 in C-PCM water, in PySCF, 6 runs (27 atoms): 81 to 573 s each on 16 vCPUs (AMD EPYC, Intel Xeon).", "search by a learned potential (OrbMol-v2) plus a model of solvation, 5 runs (12 to 27 atoms): 138 to 1,860 s each on 16 vCPUs (AMD EPYC, Intel Xeon).", "vibrations by B3LYP-D4 in C-PCM water, in PySCF, 12 runs (27 atoms): 542 to 919 s each on 32 vCPUs (AMD EPYC, Intel Xeon).", "def2-TZVPD single points in PySCF, in four functionals in SMD water, and in ωB97M-V also in C-PCM and a vacuum, 14 runs (27 atoms): 695 to 1,145 s each on 8 vCPUs (AMD EPYC, Intel Xeon).", "relaxation of the lowest candidates by B3LYP-D4 in C-PCM water, in PySCF (15 atoms): 377 s on 8 vCPUs (Intel Xeon).", "vibrations by B3LYP-D4 in C-PCM water, in PySCF (15 atoms): 196 s on 16 vCPUs (AMD EPYC).", "relaxation of the lowest candidates by B3LYP-D4 in C-PCM water, in PySCF, 7 runs (2 to 12 atoms): 12 to 132 s each on 4 vCPUs (AMD EPYC, Intel Xeon).", "vibrations by B3LYP-D4 in C-PCM water, in PySCF, 6 runs (2 to 12 atoms): 7 to 189 s each on 4 vCPUs (AMD EPYC, Intel Xeon).", "def2-TZVPD single points in PySCF, in four functionals in SMD water, and in ωB97M-V also in C-PCM and a vacuum, 6 runs (2 to 15 atoms): 11 to 393 s each on 4 vCPUs (AMD EPYC, Intel Xeon).", "search by a learned potential (OrbMol-v2) plus a model of solvation, 3 runs (2 to 9 atoms): 11 to 240 s each on 4 vCPUs (AMD EPYC)."]}